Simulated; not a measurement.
{"formula": "Ni3ZrS3", "space_group": "R-3", "property": "Bader charges", "method": {"name": "r²SCAN, with Bader's analysis of the density", "program": "our DFT code", "known_error": "In our tests on over 100 crystals, our DFT code's and VASP's mean charges of an element differed by 0.01 e in the median, and by about 0.3 e at most, in perchlorates, where our DFT code's match a calculation with all the electrons."}, "notes": ["A Bader charge is not an oxidation state: in a salt it's usually smaller, and in an alloy it also counts how the atoms share the space.", "Our own script averages the atoms' charges, and gives any maximum of the density on a bond between two like atoms of a non-metal or metalloid to those atoms.", "Electrons between the atoms, as in an electride, count as an atom's unless the density has a maximum there.", "The remaining notes are on the crystal's structure and ground state.", "r²SCAN can give a metal moments that are too large, or that the real one lacks, and can choose the wrong order."], "values": {"mean_charges_e": {"Ni": 0.39, "Zr": 1.89, "S": -1.02}, "mean_basin_volumes_Å3": {"Ni": 11.3, "Zr": 12.8, "S": 19.1}}, "structure": {"cell": {"a": 6.303, "c": 18.167}, "sites": [["Ni", "18f", 0.0029, 0.347, 0.3772], ["Zr", "6c", 0, 0, 0.1669], ["S", "18f", 0.0012, 0.3252, 0.5836]], "relaxed_in": "r²SCAN", "starting_structure": "a calculated one from the Alexandria database"}, "ground_state": {"method": "r²SCAN", "program": "our DFT code", "energy_above_hull_meV_per_atom": 72, "magnetic_order": "antiferromagnetic"}, "run_times": {"this_property": ["Our DFT code, r²SCAN single point with Bader charges (28 atoms, 256 k-points, spin-polarised): 59 s on 16 vCPUs (AMD EPYC)."]}}